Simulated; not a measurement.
{"formula": "Nb12Rh3Ir", "space_group": "Pmmm", "property": "relaxed structure and formation energy", "method": {"name": "r²SCAN", "program": "dft", "known_error": "On alloys and other crystals with few anions or none in our tests, it missed measured formation enthalpies by 0.05 eV per atom and volumes by 1.5% on average. Its competing phases and elements may have used any of our builds. Put on one zero, their energies agreed within 0.13 meV per atom in nine of ten, but about one magnetic run in fifty ended in another state."}, "notes": ["A learned potential took the relaxation's first steps, and DFT finished it. No distortion of lower symmetry was looked for, except any that an order of spins or orbitals brings, so the crystal may be unstable against one.", "The values with spin–orbit coupling rest on a further run, with no atom moved. All the others leave it out.", "The hull is built from a list of measured and predicted phases of these elements, in the same method. Most of those were relaxed by a learned potential and then loosely by DFT, which in a few left the potential's cell as it was.", "In our tests the cohesive energies of 22 transition metals missed by 0.4 eV per atom on average, and a compound carries its elements' errors in proportion.", "The states at the Fermi level are averaged over about 0.1 eV.", "A label such as Nb1 counts that element's sites, in the structure's order.", "The formation energy is relative to bcc Nb, fcc Rh and fcc Ir.", "Our list of phases has no other structure of this formula, so none was compared."], "structure": {"cell": {"a": 5.149, "b": 5.15, "c": 10.296}, "sites": [["Nb", "2i", 0.2499, 0, 0], ["Nb", "2j", 0.2506, 0, 0.5], ["Nb", "2r", 0, 0.5, 0.1249], ["Nb", "2r", 0, 0.5, 0.375], ["Nb", "4v", 0.5, 0.2502, 0.2505], ["Rh", "1f", 0.5, 0.5, 0], ["Rh", "2q", 0, 0, 0.2497], ["Ir", "1h", 0.5, 0.5, 0.5]], "relaxed_in": "r²SCAN", "before_relaxation": {"source": "a guess, made by putting other elements into another crystal's structure, and relaxing or resizing it with learned potentials", "space_group": "Pmmm", "cell": {"a": 5.143, "b": 5.143, "c": 10.293}, "sites": [["Nb", "2i", 0.2502, 0, 0], ["Nb", "2j", 0.2491, 0, 0.5], ["Nb", "2r", 0, 0.5, 0.1252], ["Nb", "2r", 0, 0.5, 0.3747], ["Nb", "4v", 0.5, 0.2496, 0.2495], ["Rh", "1f", 0.5, 0.5, 0], ["Rh", "2q", 0, 0, 0.2502], ["Ir", "1h", 0.5, 0.5, 0.5]]}}, "values": {"formation_energy_eV_per_atom": -0.358, "energy_above_hull_meV_per_atom": 0, "cohesive_energy_eV_per_atom": 6.65, "band_gap_eV": 0.0, "states_at_fermi_level_per_eV_per_atom": 0.55, "unenhanced_sommerfeld_coefficient_mJ_per_K2_per_mol_of_atoms": 1.3, "density_g_per_cm3": 9.83, "volume_Å3_per_atom": 17.06, "magnetic_order": "none", "formation_energy_with_spin_orbit_eV_per_atom": -0.362, "band_gap_with_spin_orbit_eV": 0.0, "states_at_fermi_level_with_spin_orbit_per_eV_per_atom": 0.56, "dimensions_of_bonding": 3, "is_polar": false, "nearest_neighbours_Å": {"Nb–Nb": 2.57, "Nb–Ir": 2.87, "Nb–Rh": 2.87}, "neighbours": {"Nb1 and Nb3": "10 Nb (2 at 2.57 to 2.58 and 8 at 3.15 to 3.16 Å) and 4 Rh at 2.87 to 2.88 Å", "Nb2 and Nb4": "10 Nb (2 at 2.57 to 2.58 and 8 at 3.15 Å), 2 Ir at 2.88 Å and 2 Rh at 2.88 Å", "Nb5": "10 Nb (2 at 2.57 to 2.58 and 8 at 3.15 to 3.16 Å), 1 Ir at 2.87 Å and 3 Rh at 2.88 Å", "Rh1 and Rh2": "12 Nb at 2.87 to 2.88 Å [icosahedron]", "Ir": "12 Nb (4 at 2.87 and 8 at 2.88 Å) [icosahedron]"}, "lowest_mixture_of_other_formulas": [{"formula": "Nb3Rh", "space_group": "Pm-3n", "share_of_atoms": 0.75, "formation_energy_eV_per_atom": -0.315, "structure_is_from": "the Materials Project"}, {"formula": "Nb3Ir", "space_group": "Pm-3n", "share_of_atoms": 0.25, "formation_energy_eV_per_atom": -0.487, "structure_is_from": "the Materials Project"}], "energy_above_that_mixture_meV_per_atom": 0}, "notes_on_the_results": {"notes": ["The relaxed crystal is itself among the listed phases, one built by analogy with a form of Nb₁₂IrAu₃.", "No lower state came from starting with parallel or opposed spins."]}, "run_times": {"relaxation_and_ground_state": ["The learned potential PET-MAD, first guess at the structure, which DFT may not use (16 atoms): 17 s on 4 vCPUs (AMD EPYC).", "r²SCAN single point, 3 runs (16 atoms): from 24 s (144 k-points, light settings) to 28 s (128 k-points, light settings) on 4 vCPUs (AMD EPYC), summing to 79 s.", "r²SCAN single point, 10 runs: from 13 s (16 atoms, 144 k-points, spin-polarised, light settings) to 37 s (32 atoms, 64 k-points, spin-polarised, light settings) on 16 vCPUs (AMD EPYC), summing to 3.6 min.", "r²SCAN relaxation, 2 runs (16 atoms): 17 s (144 k-points, 5 steps) and 23 s (320 k-points, 4 steps) on 16 vCPUs (AMD EPYC).", "r²SCAN single point with band energies (16 atoms, 180 k-points, bands at 170 k-points): 19 s on 16 vCPUs (AMD EPYC).", "r²SCAN single point with density of states (16 atoms, 64 k-points, 512-point k-mesh for the density of states): 15 s on 16 vCPUs (AMD EPYC).", "r²SCAN+SOC single point with density of states (16 atoms, 64 k-points, 512-point k-mesh for the density of states): 54 s on 16 vCPUs (AMD EPYC).", "Together these used 99 vCPU-minutes."]}}